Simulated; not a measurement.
{"series": "HfO2 with 2n Al on cation sites, n Ce on cation sites and n anion vacancies, in a cell of 32 formula units, stress-free", "what_changes": "the number n", "about": "These values are gathered from the members' own records, and the series may have further members that aren't given here. A pair of members is compared in the methods that have both. The methods disagree on it if two put it in opposite orders, each by more than any stated margin, and it's otherwise too close to tell if one is within that margin. Signs are counted likewise. A percentage is null where the mean size is within the margin. Agreement between methods doesn't show that they're right.", "quantities": [{"quantity": "the monoclinic (P2₁/c) phase's energy over the polar phase's, in meV per formula unit", "methods_and_checks": ["DFT, from structures that the learned potential PET-MAD proposed. Each semilocal functional has its own relaxations, and any other method is a single point on those of r²SCAN+rVV10. The nearest checks against measurements follow, for r²SCAN+rVV10. The tetragonal phase's energy over the monoclinic's at 0 K, against the heats of that change in hot HfO2 and ZrO2: 28% too high on 2 values (mark 30%); the change is 98% off. This missed our marks. Whether the dopants with which one lab found a high remanent polarisation (Y, La, Sr, Ba, Nd, Sm and Er) favour polar over monoclinic HfO2, at 6.25%, more than those with a low one (Al, Ga, In, Mg, Co and Ni): 42 of 42 pairs go the right way. This met our marks. The order within either group wasn't tested. Which way HfO2's phases move with more Y, Sr, Ba, Mg or Ce, against experiment: 5 of 6 go the right way. This met our marks. The wrong one is Mg's."], "members": [{"member": "n = 0 (Hf32O64)", "r²SCAN+rVV10": -44.2, "r²SCAN": -61.7, "PBEsol": -60.8, "LDA": -49.6, "HSE06": -69.3, "RPA@r²SCAN": -45.1}, {"member": "n = 1 (Hf29Al2CeO63)", "r²SCAN+rVV10": -31.5, "r²SCAN": -47.4, "PBEsol": -48.4, "LDA": -37.9, "HSE06": -59.3}, {"member": "n = 2 (Hf26Al4Ce2O62)", "r²SCAN": -59.7, "PBEsol": -53.8, "LDA": -42.8, "HSE06": -68.4}]}, {"quantity": "the tetragonal (P4₂/nmc) phase's energy over the polar phase's, in meV per formula unit", "methods_and_checks": ["DFT, from structures that the learned potential PET-MAD proposed. Each semilocal functional has its own relaxations, and any other method is a single point on those of r²SCAN+rVV10. The nearest checks against measurements follow, for r²SCAN+rVV10. The tetragonal phase's energy over the monoclinic's at 0 K, against the heats of that change in hot HfO2 and ZrO2: 28% too high on 2 values (mark 30%); the change is 98% off. This missed our marks. Whether the dopants with which one lab found a high remanent polarisation (Y, La, Sr, Ba, Nd, Sm and Er) favour polar over monoclinic HfO2, at 6.25%, more than those with a low one (Al, Ga, In, Mg, Co and Ni): 42 of 42 pairs go the right way. This met our marks. The order within either group wasn't tested. Which way HfO2's phases move with more Y, Sr, Ba, Mg or Ce, against experiment: 5 of 6 go the right way. This met our marks. The wrong one is Mg's."], "members": [{"member": "n = 0 (Hf32O64)", "r²SCAN+rVV10": 81.3, "r²SCAN": 82.7, "PBEsol": 75.3, "LDA": 68.3, "HSE06": 77.2, "RPA@r²SCAN": 74.4}, {"member": "n = 1 (Hf29Al2CeO63)", "note": "Its own record lists a doubt. The cell that is listed as tetragonal is so only on average. It has distorted with the cell's own period, and only 39% of the Hf and Zr that could have eight bonds keep them. An undistorted tetragonal phase would lie higher.", "r²SCAN+rVV10": -0.6, "r²SCAN": -4.2, "PBEsol": -0.6, "LDA": -2.9, "HSE06": -11.7}, {"member": "n = 2 (Hf26Al4Ce2O62)", "note": "Its own record lists a doubt. The cell that is listed as tetragonal is so only on average. It has distorted with the cell's own period, and only 41% of the Hf and Zr that could have eight bonds keep them. An undistorted tetragonal phase would lie higher.", "r²SCAN": -45.8, "PBEsol": -40.0, "LDA": -41.6, "HSE06": -55.3}]}, {"quantity": "the polar phase's gap, in eV", "methods_and_checks": ["DFT, from structures that the learned potential PET-MAD proposed. Each semilocal functional has its own relaxations, and any other method is a single point on those of r²SCAN+rVV10. The gap counts a defect's level. The nearest checks against measurements follow. The HSE06 gap, against a film of Hf0.5Zr0.5O2: 6% too high on 1 value (mark 10%). This met our marks."], "members": [{"member": "n = 0 (Hf32O64)", "r²SCAN+rVV10": 4.98, "r²SCAN": 4.98, "PBEsol": 4.38, "LDA": 4.37, "HSE06": 6.14, "G₀W₀@r²SCAN": 6.47}, {"member": "n = 1 (Hf29Al2CeO63)", "r²SCAN+rVV10": 1.96, "r²SCAN": 1.94, "PBEsol": 1.73, "LDA": 1.75, "HSE06": 3.47}, {"member": "n = 2 (Hf26Al4Ce2O62)", "r²SCAN+rVV10": 1.82, "r²SCAN": 1.82, "PBEsol": 1.62, "LDA": 1.64, "HSE06": 3.34}], "agreement": {"margin": 0.03, "all methods": {"on_each_member's_sign": {"agree": 3, "disagree": 0}, "on_each_pair's_order": {"agree": 3, "disagree": 0}}, "r²SCAN against r²SCAN+rVV10": {"on_each_member's_sign": {"agree": 3, "disagree": 0}, "on_each_pair's_order": {"agree": 3, "disagree": 0}, "mean_difference": -0.00667, "mean_absolute_difference_as_percent_of_the_mean_size": 0.2, "mean_absolute_difference_in_changes_between_members_as_percent_of_their_mean_size": 0.6}, "PBEsol against r²SCAN+rVV10": {"on_each_member's_sign": {"agree": 3, "disagree": 0}, "on_each_pair's_order": {"agree": 3, "disagree": 0}, "mean_difference": -0.343, "mean_absolute_difference_as_percent_of_the_mean_size": 11.8, "mean_absolute_difference_in_changes_between_members_as_percent_of_their_mean_size": 12.7}, "LDA against r²SCAN+rVV10": {"on_each_member's_sign": {"agree": 3, "disagree": 0}, "on_each_pair's_order": {"agree": 3, "disagree": 0}, "mean_difference": -0.333, "mean_absolute_difference_as_percent_of_the_mean_size": 11.4, "mean_absolute_difference_in_changes_between_members_as_percent_of_their_mean_size": 13.6}, "HSE06 against r²SCAN+rVV10": {"on_each_member's_sign": {"agree": 3, "disagree": 0}, "on_each_pair's_order": {"agree": 3, "disagree": 0}, "mean_difference": 1.4, "mean_absolute_difference_as_percent_of_the_mean_size": 47.8, "mean_absolute_difference_in_changes_between_members_as_percent_of_their_mean_size": 11.4}}}, {"quantity": "the barrier to uniform reversal by the tetragonal structure, in meV per formula unit", "methods_and_checks": ["DFT, from structures that the learned potential PET-MAD proposed. Each semilocal functional has its own relaxations, and any other method is a single point on those of r²SCAN+rVV10. A barrier is its top over the starting state, so it leaves out the larger climb from any lower structure on the way. Barriers have no measured values. The nearest checks against measurements follow, for r²SCAN+rVV10. The steepest slope of a uniform reversal's energy against its polarisation, on the route where it's least, against the coercive fields along c of (111) HfO2 films with Ce, Y or Zr: 7.7 times as large on 5 values (mark 50%). This missed our marks. Films switch by nuclei and moving walls."], "members": [{"member": "n = 0 (Hf32O64)", "r²SCAN+rVV10": 85.6, "r²SCAN": 84.6, "PBEsol": 79.8, "LDA": 78.9, "HSE06": 80.2, "RPA@r²SCAN": 83.9}, {"member": "n = 1 (Hf29Al2CeO63)", "r²SCAN+rVV10": 51.0, "r²SCAN": 44.5, "PBEsol": 47.6, "LDA": 52.1, "HSE06": 40.1}, {"member": "n = 2 (Hf26Al4Ce2O62)", "note": "No value, as the reversed state relaxed to a structure nearer to the tetragonal phase."}], "agreement": {"margin": 2.0, "all methods": {"on_each_member's_sign": {"agree": 2, "disagree": 0}, "on_each_pair's_order": {"agree": 1, "disagree": 0}}, "r²SCAN against r²SCAN+rVV10": {"on_each_member's_sign": {"agree": 2, "disagree": 0}, "on_each_pair's_order": {"agree": 1, "disagree": 0}, "mean_difference": -3.75, "mean_absolute_difference_as_percent_of_the_mean_size": 5.5, "mean_absolute_difference_in_changes_between_members_as_percent_of_their_mean_size": 15.9}, "PBEsol against r²SCAN+rVV10": {"on_each_member's_sign": {"agree": 2, "disagree": 0}, "on_each_pair's_order": {"agree": 1, "disagree": 0}, "mean_difference": -4.6, "mean_absolute_difference_as_percent_of_the_mean_size": 6.7, "mean_absolute_difference_in_changes_between_members_as_percent_of_their_mean_size": 6.9}, "LDA against r²SCAN+rVV10": {"on_each_member's_sign": {"agree": 2, "disagree": 0}, "on_each_pair's_order": {"agree": 1, "disagree": 0}, "mean_difference": -2.8, "mean_absolute_difference_as_percent_of_the_mean_size": 5.7, "mean_absolute_difference_in_changes_between_members_as_percent_of_their_mean_size": 22.5}, "HSE06 against r²SCAN+rVV10": {"on_each_member's_sign": {"agree": 2, "disagree": 0}, "on_each_pair's_order": {"agree": 1, "disagree": 0}, "mean_difference": -8.15, "mean_absolute_difference_as_percent_of_the_mean_size": 11.9, "mean_absolute_difference_in_changes_between_members_as_percent_of_their_mean_size": 15.9}}}, {"quantity": "the barrier to uniform reversal across the cation planes, in meV per formula unit", "methods_and_checks": ["DFT, from structures that the learned potential PET-MAD proposed. Each semilocal functional has its own relaxations, and any other method is a single point on those of r²SCAN+rVV10. A barrier is its top over the starting state, so it leaves out the larger climb from any lower structure on the way. Barriers have no measured values. The nearest checks against measurements follow, for r²SCAN+rVV10. The steepest slope of a uniform reversal's energy against its polarisation, on the route where it's least, against the coercive fields along c of (111) HfO2 films with Ce, Y or Zr: 7.7 times as large on 5 values (mark 50%). This missed our marks. Films switch by nuclei and moving walls."], "members": [{"member": "n = 0 (Hf32O64)", "r²SCAN+rVV10": 167.7, "r²SCAN": 182.0, "PBEsol": 170.5, "LDA": 166.2, "HSE06": 200.1, "RPA@r²SCAN": 180.2}, {"member": "n = 1 (Hf29Al2CeO63)", "note": "Its own record lists a doubt. On the route across the cation planes, in r²SCAN+rVV10, r²SCAN, PBEsol and LDA, an atom ends on another site than its own, as when it fills a vacancy. That hop is part of the route's energies and of the charge that it moves.", "r²SCAN+rVV10": 164.5, "r²SCAN": 180.2, "PBEsol": 162.9, "LDA": 155.3, "HSE06": 193.6}, {"member": "n = 2 (Hf26Al4Ce2O62)", "r²SCAN+rVV10": 174.8, "r²SCAN": 191.2, "PBEsol": 174.5, "LDA": 167.0, "HSE06": 207.5}], "agreement": {"margin": 2.0, "all methods": {"on_each_member's_sign": {"agree": 3, "disagree": 0}, "on_each_pair's_order": {"agree": 1, "disagree": 0, "too_close_to_tell": 2}}, "r²SCAN against r²SCAN+rVV10": {"on_each_member's_sign": {"agree": 3, "disagree": 0}, "on_each_pair's_order": {"agree": 2, "disagree": 0, "too_close_to_tell": 1}, "mean_difference": 15.5, "mean_absolute_difference_as_percent_of_the_mean_size": 9.2, "mean_absolute_difference_in_changes_between_members_as_percent_of_their_mean_size": 20.4}, "PBEsol against r²SCAN+rVV10": {"on_each_member's_sign": {"agree": 3, "disagree": 0}, "on_each_pair's_order": {"agree": 3, "disagree": 0}, "mean_difference": 0.3, "mean_absolute_difference_as_percent_of_the_mean_size": 0.9, "mean_absolute_difference_in_changes_between_members_as_percent_of_their_mean_size": 42.7}, "LDA against r²SCAN+rVV10": {"on_each_member's_sign": {"agree": 3, "disagree": 0}, "on_each_pair's_order": {"agree": 2, "disagree": 0, "too_close_to_tell": 1}, "mean_difference": -6.17, "mean_absolute_difference_as_percent_of_the_mean_size": 3.6, "mean_absolute_difference_in_changes_between_members_as_percent_of_their_mean_size": 74.8}, "HSE06 against r²SCAN+rVV10": {"on_each_member's_sign": {"agree": 3, "disagree": 0}, "on_each_pair's_order": {"agree": 3, "disagree": 0}, "mean_difference": 31.4, "mean_absolute_difference_as_percent_of_the_mean_size": 18.6, "mean_absolute_difference_in_changes_between_members_as_percent_of_their_mean_size": 35.0}}}, {"quantity": "the barrier on the lowest free path found, in meV per formula unit", "methods_and_checks": ["DFT, from structures that the learned potential PET-MAD proposed. Each semilocal functional has its own relaxations, and any other method is a single point on those of r²SCAN+rVV10. A barrier is its top over the starting state, so it leaves out the larger climb from any lower structure on the way. On a free path the rows of atoms needn't reverse in step, so its barrier depends on the cell's size. The main method is r²SCAN+rVV10. The other methods have only the saddle that is highest in the main one. Barriers have no measured values. The nearest checks against measurements follow, for r²SCAN+rVV10. The steepest slope of a uniform reversal's energy against its polarisation, on the route where it's least, against the coercive fields along c of (111) HfO2 films with Ce, Y or Zr: 7.7 times as large on 5 values (mark 50%). This missed our marks. Films switch by nuclei and moving walls."], "members": [{"member": "n = 0 (Hf32O64)", "r²SCAN+rVV10": 60.9, "r²SCAN": 65.4, "PBEsol": 60.0, "LDA": 59.7}, {"member": "n = 1 (Hf29Al2CeO63)", "r²SCAN+rVV10": 41.7, "r²SCAN": 36.4, "PBEsol": 37.6, "LDA": 37.4, "HSE06": 32.2}, {"member": "n = 2 (Hf26Al4Ce2O62)", "note": "Not every route had a reversed state to search towards. Its own record lists a doubt. In PET-MAD the free path passes through a structure 16 meV per formula unit below both polar states. The barrier that is given counts from the start, and the climb out of that structure is larger. The structure found as the free path's top lies no higher than an end of its path in HSE06 (4.4 meV per formula unit), so it's no top there, and isn't given as a barrier.", "r²SCAN+rVV10": 15.0, "r²SCAN": 9.4, "PBEsol": 13.2, "LDA": 13.7}]}, {"quantity": "the polarisation that reverses by the tetragonal structure, in μC/cm²", "methods_and_checks": ["DFT, from structures that the learned potential PET-MAD proposed. Each semilocal functional has its own relaxations, and any other method is a single point on those of r²SCAN+rVV10. The nearest checks against measurements follow, for r²SCAN+rVV10. The polarisation by the tetragonal route, against spontaneous ones inferred from Y-doped HfO2 films: 12% off on 3 values (mark 20%). This met our marks. That polarisation, against √3 times the remanent one of (111) HfO2 films with Ce, Y or Zr: 2.1 times as large on 5 values (mark 20%); the changes are 46% off; 2 of 2 go the right way. This missed our marks. A remanent value counts only the part of a film that is polar and switches."], "members": [{"member": "n = 0 (Hf32O64)", "r²SCAN+rVV10": 53.9, "r²SCAN": 52.2, "PBEsol": 54.4, "LDA": 56.9}, {"member": "n = 1 (Hf29Al2CeO63)", "r²SCAN+rVV10": 46.0, "r²SCAN": 43.5, "PBEsol": 46.3, "LDA": 49.0}, {"member": "n = 2 (Hf26Al4Ce2O62)", "note": "No value, as the reversed state relaxed to a structure nearer to the tetragonal phase."}], "agreement": {"margin": 0.3, "all methods": {"on_each_member's_sign": {"agree": 2, "disagree": 0}, "on_each_pair's_order": {"agree": 1, "disagree": 0}}, "r²SCAN against r²SCAN+rVV10": {"on_each_member's_sign": {"agree": 2, "disagree": 0}, "on_each_pair's_order": {"agree": 1, "disagree": 0}, "mean_difference": -2.1, "mean_absolute_difference_as_percent_of_the_mean_size": 4.2, "mean_absolute_difference_in_changes_between_members_as_percent_of_their_mean_size": 10.1}, "PBEsol against r²SCAN+rVV10": {"on_each_member's_sign": {"agree": 2, "disagree": 0}, "on_each_pair's_order": {"agree": 1, "disagree": 0}, "mean_difference": 0.4, "mean_absolute_difference_as_percent_of_the_mean_size": 0.8, "mean_absolute_difference_in_changes_between_members_as_percent_of_their_mean_size": 2.5}, "LDA against r²SCAN+rVV10": {"on_each_member's_sign": {"agree": 2, "disagree": 0}, "on_each_pair's_order": {"agree": 1, "disagree": 0}, "mean_difference": 3.0, "mean_absolute_difference_as_percent_of_the_mean_size": 6.0, "mean_absolute_difference_in_changes_between_members_as_percent_of_their_mean_size": 0.0}}}, {"quantity": "the polarisation that reverses across the cation planes, in μC/cm²", "methods_and_checks": ["DFT, from structures that the learned potential PET-MAD proposed. Each semilocal functional has its own relaxations, and any other method is a single point on those of r²SCAN+rVV10. The nearest checks against measurements follow, for r²SCAN+rVV10. The polarisation by the tetragonal route, against spontaneous ones inferred from Y-doped HfO2 films: 12% off on 3 values (mark 20%). This met our marks. That polarisation, against √3 times the remanent one of (111) HfO2 films with Ce, Y or Zr: 2.1 times as large on 5 values (mark 20%); the changes are 46% off; 2 of 2 go the right way. This missed our marks. A remanent value counts only the part of a film that is polar and switches."], "members": [{"member": "n = 0 (Hf32O64)", "r²SCAN+rVV10": 68.2, "r²SCAN": 69.3, "PBEsol": 67.7, "LDA": 67.4}, {"member": "n = 1 (Hf29Al2CeO63)", "note": "Its own record lists a doubt. On the route across the cation planes, in r²SCAN+rVV10, r²SCAN, PBEsol and LDA, an atom ends on another site than its own, as when it fills a vacancy. That hop is part of the route's energies and of the charge that it moves.", "r²SCAN+rVV10": 75.9, "r²SCAN": 77.1, "PBEsol": 75.6, "LDA": 75.7}, {"member": "n = 2 (Hf26Al4Ce2O62)", "r²SCAN+rVV10": 81.1, "r²SCAN": 85.3, "PBEsol": 81.1, "LDA": 81.0}], "agreement": {"margin": 0.3, "all methods": {"on_each_member's_sign": {"agree": 3, "disagree": 0}, "on_each_pair's_order": {"agree": 3, "disagree": 0}}, "r²SCAN against r²SCAN+rVV10": {"on_each_member's_sign": {"agree": 3, "disagree": 0}, "on_each_pair's_order": {"agree": 3, "disagree": 0}, "mean_difference": 2.17, "mean_absolute_difference_as_percent_of_the_mean_size": 2.9, "mean_absolute_difference_in_changes_between_members_as_percent_of_their_mean_size": 24.0}, "PBEsol against r²SCAN+rVV10": {"on_each_member's_sign": {"agree": 3, "disagree": 0}, "on_each_pair's_order": {"agree": 3, "disagree": 0}, "mean_difference": -0.267, "mean_absolute_difference_as_percent_of_the_mean_size": 0.4, "mean_absolute_difference_in_changes_between_members_as_percent_of_their_mean_size": 3.9}, "LDA against r²SCAN+rVV10": {"on_each_member's_sign": {"agree": 3, "disagree": 0}, "on_each_pair's_order": {"agree": 3, "disagree": 0}, "mean_difference": -0.367, "mean_absolute_difference_as_percent_of_the_mean_size": 0.5, "mean_absolute_difference_in_changes_between_members_as_percent_of_their_mean_size": 5.4}}}]}